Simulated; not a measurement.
{"formula": "C8H15B9O2Ru", "space_group": "P2_1", "property": "spin–orbit splittings at the band edges", "method": {"name": "r²SCAN with spin–orbit coupling", "program": "dft", "known_error": "In our tests on 11 semiconductors with no atom heavier than tellurium, r²SCAN's split-off energies were typically 5% under the measured ones (in Carrier and Wei, arXiv:cond-mat/0403409), while its gaps are usually too narrow, and its spin splittings have had only one test against measurement (Sakano et al., arXiv:1205.3005)."}, "notes": ["The bands, and so the gap, were made self-consistent with spin–orbit coupling, with no atom moved.", "Coordinates of k are in the reciprocal axes of the conventional cell.", "The remaining notes are on the crystal's structure and ground state.", "In a crystal of molecules, the gap in r²SCAN+rVV10 was typically 35 to 45% narrower than by G₀W₀ in our tests."], "structure": {"cell": {"a": 7.035, "b": 10.89, "c": 8.454, "beta": 95.47}, "sites": [["Ru", "2a", 0.2352, -0.0017, 0.4551], ["H", "2a", 0.0325, 0.6846, 0.8602], ["H", "2a", 0.0332, 0.6964, 0.5186], ["H", "2a", 0.0751, 0.3394, 0.6754], ["H", "2a", 0.0817, 0.3902, 1.0024], ["H", "2a", 0.1537, 0.6663, 0.1386], ["H", "2a", 0.1682, 0.581, 0.7557], ["H", "2a", 0.193, 0.096, 0.9522], ["H", "2a", 0.31, 0.256, 0.5095], ["H", "2a", 0.3107, 0.8225, 0.8828], ["H", "2a", 0.3182, 0.2477, 0.1675], ["H", "2a", 0.3497, 0.7306, 0.4461], ["H", "2a", 0.3721, 0.4656, 0.6177], ["H", "2a", 0.4075, 0.5119, 0.9507], ["H", "2a", 0.4258, 0.2425, 0.8286], ["H", "2a", 0.5163, 0.2029, 0.2994], ["B", "2a", 0.0672, 0.8944, 0.0758], ["B", "2a", 0.0767, 0.8661, 0.2838], ["B", "2a", 0.2026, 0.7696, 0.1632], ["B", "2a", 0.2287, 0.0136, 0.0416], ["B", "2a", 0.2953, 0.8599, 0.013], ["B", "2a", 0.3152, 0.8126, 0.3542], ["B", "2a", 0.4478, 0.8137, 0.1825], ["B", "2a", 0.4629, 0.9654, 0.1065], ["B", "2a", 0.4774, 0.9382, 0.3149], ["C", "2a", 0.0248, 0.6165, 0.7647], ["C", "2a", 0.0561, 0.9634, 0.6012], ["C", "2a", 0.0601, 0.1691, 0.3929], ["C", "2a", 0.1064, 0.0096, 0.2066], ["C", "2a", 0.2511, 0.2028, 0.4083], ["C", "2a", 0.3371, 0.0508, 0.2246], ["C", "2a", 0.3651, 0.186, 0.266], ["C", "2a", 0.4258, 0.0061, 0.6282], ["O", "2a", 0.0546, 0.4419, 0.312], ["O", "2a", 0.4529, 0.5006, 0.2721]], "relaxed_in": "r²SCAN+rVV10", "starting_structure": "a measured one from the Crystallography Open Database"}, "values": {"r²SCAN_gap_without_the_coupling_eV": 3.3, "r²SCAN_gap_with_the_coupling_eV": 3.29, "valence_top_at": "near k = (0.5, 0.33, −0.5)", "conduction_bottom_at": "Γ", "valence_spin_splitting_meV": 29, "valence_spin_splitting_coefficient_α_eV_Å": 0.19, "conduction_spin_splitting_meV": 0, "conduction_spin_splitting_coefficient_α_eV_Å": "under 0.05"}, "ground_state": {"method": "r²SCAN+rVV10", "program": "dft", "energy_above_hull_meV_per_atom": 295, "magnetic_order": "none"}, "notes_on_the_results": {"notes": ["Without the coupling, neither edge is a threefold level that lies clear of the other bands, so no split-off energy is given.", "Spins at the valence edge: the band's two branches lie 29 meV apart. The edge lies 0.096 Å⁻¹ from the zone-boundary point k = (0.5, 0.5, −0.5), where time reversal makes them meet, and 7.2 meV higher than the band there. Near that point they part by 2αk, with a linear coefficient α of 0.19 eV Å along [0 1 0] and next to nothing across it. The spins keep mostly to one axis, along [0 1 0]. Their component along it makes up 100% of their squared length, with each direction of k weighted by its splitting squared. Rashba's pattern makes up 0% of the spins' squared length, with the same weights.", "Spins at the conduction edge: the band's two branches lie within 1 meV of each other. Near Γ they have no splitting that is linear in k, or one with a coefficient under 0.05 eV Å. The fit gives about 0.016, which is too small to be resolved here.", "The remaining notes are on the crystal's structure and ground state.", "Its volume ends 6% smaller than in the measured structure from which it began. The calculation leaves out thermal and zero-point expansion."]}, "run_times": {"this_property": ["r²SCAN single point, 2 runs (70 atoms): 21 s (20 k-points) and 40 s (72 k-points) on 16 vCPUs (Intel Xeon).", "r²SCAN single point with band energies, 2 runs (70 atoms, 20 k-points): 29 s (bands at 16 k-points) and 48 s (bands at 69 k-points) on 16 vCPUs (Intel Xeon).", "r²SCAN+SOC single point with band energies (70 atoms, 20 k-points, with a search for the band edges over many further k-points): 3.0 min on 16 vCPUs (Intel Xeon).", "Together these used 85 vCPU-minutes."]}}